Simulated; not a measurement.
{"formula": "Be3Mn4Si3O12S", "space_group": "P-43n", "property": "the elastic constants, and the bulk, shear and Young's moduli", "method": {"name": "small strains, starting from the crystal as relaxed in vdW-DF2", "program": "VASP 6.6.1", "run_in": "vdW-DF2", "as_run": ["VASP strained the relaxed crystal, in vdW-DF2."], "in_general": "The cell is strained slightly along each independent direction, its atoms are relaxed, and the elastic constants are read from the stresses, in the ground state's own method and magnetic order. The moduli are Hill's means for a dense polycrystal at 0 K. They say how a perfect crystal gives at first, and nothing of when it yields or breaks. Our DFT code, VASP or ABINIT gives the forces and stresses, and our own scripts fit the constants to them. Outside our DFT code they also relax the atoms, and they correct VASP's stress for its cutoff."}, "notes": ["VASP strained the relaxed crystal, in vdW-DF2."], "values": {"bulk_modulus_in_GPa": 108, "shear_modulus_in_GPa": 45, "Young's_modulus_in_GPa": 118}, "structure": {"cell": {"a": 8.395}, "sites": [["Be", "6c", 0.25, 0.5, 0], ["Mn", "8e", 0.1681, 0.1681, 0.1681], ["Si", "6d", 0.25, 0, 0.5], ["O", "24i", 0.0851, 0.3602, 0.6403], ["S", "2a", 0, 0, 0]], "relaxed_in": "vdW-DF2", "starting_structure": "a calculated one from the Materials Project"}, "notes_on_the_results": {"notes": ["Elastic constants in GPa (atoms relaxed under strains of about 1%, averaged over magnetic domains): C₁₁ = 155, C₁₂ = 84.3, C₄₄ = 52.6.", "A polycrystal, by Hill's mean: bulk modulus 108 GPa, shear modulus 44.8 GPa, Young's modulus 118 GPa, Poisson's ratio 0.32."]}, "run_times": {"this_calculation": ["The learned potential PET-OMat, finite-difference Hessian to precondition DFT's relaxation, 5 runs (46 atoms): 15 to 24 s each on 4 vCPUs (AMD EPYC), summing to 1.7 min.", "VASP, vdW-DF2 relaxation in a fixed cell for the elastic constants, 5 runs (46 atoms, 36 k-points, spin-polarised): from 21 min (2 steps) to 36 min (4 steps) on 32 vCPUs, summing to 2.4 h.", "Together these used 77 vCPU-hours."]}}